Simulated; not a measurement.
{"formula": "Ti2Rh9Sn", "space_group": "P4/mmm", "property": "relaxed structure and formation energy", "method": {"name": "r²SCAN", "program": "dft", "known_error": "On alloys and other crystals with few anions or none in our tests, it missed measured formation enthalpies by 0.05 eV per atom and volumes by 1.5% on average. Its competing phases and elements may have used any of our builds. Put on one zero, their energies agreed within 0.13 meV per atom in nine of ten, but about one magnetic run in fifty ended in another state."}, "notes": ["A learned potential took the relaxation's first steps, and DFT finished it. No distortion of lower symmetry was looked for, except any that an order of spins or orbitals brings, so the crystal may be unstable against one.", "The values with spin–orbit coupling rest on a further run, with no atom moved. All the others leave it out.", "The hull is built from a list of measured and predicted phases of these elements, in the same method. Most of those were relaxed by a learned potential and then loosely by DFT, which in a few left the potential's cell as it was.", "In our tests the cohesive energies of 22 transition metals missed by 0.4 eV per atom on average, and a compound carries its elements' errors in proportion.", "The states at the Fermi level are averaged over about 0.1 eV.", "A label such as Rh1 counts that element's sites, in the structure's order.", "The formation energy is relative to ω-Ti (lower in r²SCAN than its usual form), fcc Rh and grey Sn.", "Our list of phases has no other structure of this formula, so none was compared.", "r²SCAN puts grey tin, the reference for Sn, about 0.1 eV per atom too far below white tin, the metal (against the real difference in Mehl et al., arXiv:2010.07168). So a metal's formation energy can be about 0.1 eV too high for each Sn atom, as our fit to measured intermetallics also finds, with a wide scatter. That changes its energy above the hull only where elemental Sn is a competing phase."], "values": {"formation_energy_eV_per_atom": -0.547, "energy_above_hull_meV_per_atom": 0, "cohesive_energy_eV_per_atom": 5.68, "band_gap_eV": 0.0, "states_at_fermi_level_per_eV_per_atom": 0.78, "unenhanced_sommerfeld_coefficient_mJ_per_K2_per_mol_of_atoms": 1.83, "density_g_per_cm3": 11.01, "volume_Å3_per_atom": 14.34, "magnetic_order": "none", "formation_energy_with_spin_orbit_eV_per_atom": -0.544, "band_gap_with_spin_orbit_eV": 0.0, "states_at_fermi_level_with_spin_orbit_per_eV_per_atom": 0.79, "dimensions_of_bonding": 3, "is_polar": false, "nearest_neighbours_Å": {"Ti–Rh": 2.65, "Rh–Rh": 2.69, "Rh–Sn": 2.73}, "neighbours": {"Ti": "12 Rh (4 at 2.65 and 8 at 2.73 Å) [cuboctahedron]", "Rh1": "4 Sn at 2.73 Å and 8 Rh at 2.80 Å [cuboctahedron]", "Rh2": "8 Rh (4 at 2.69 and 4 at 2.73 Å) and 4 Ti at 2.73 Å [cuboctahedron]", "Rh3": "8 Rh at 2.69 Å and 4 Ti at 2.73 Å [cuboctahedron]", "Rh4": "2 Ti at 2.65 Å, 8 Rh (2 at 2.69, 4 at 2.73 and 2 at 2.80 Å) and 2 Sn at 2.80 Å [cuboctahedron]", "Sn": "12 Rh (4 at 2.73 and 8 at 2.80 Å) [cuboctahedron]"}, "shortest_distances_of_other_pairs_Å": {"Ti–Ti": 3.85, "Sn–Sn": 3.85, "Ti–Sn": 3.86}, "lowest_mixture_of_other_formulas": [{"formula": "Ti3Rh12Sn", "space_group": "P4/mmm", "share_of_atoms": 0.889, "formation_energy_eV_per_atom": -0.576, "structure_is_by_analogy": true}, {"formula": "Rh3Sn", "space_group": "I4/mmm", "share_of_atoms": 0.111, "formation_energy_eV_per_atom": -0.289, "structure_is_from": "our own calculations"}], "energy_above_that_mixture_meV_per_atom": -3}, "structure": {"cell": {"a": 3.855, "c": 11.58}, "sites": [["Ti", "2g", 0, 0, 0.3329], ["Rh", "1c", 0.5, 0.5, 0], ["Rh", "2e", 0, 0.5, 0.5], ["Rh", "2h", 0.5, 0.5, 0.3375], ["Rh", "4i", 0, 0.5, 0.1755], ["Sn", "1a", 0, 0, 0]], "relaxed_in": "r²SCAN", "before_relaxation": {"source": "a guess, made by putting other elements into another crystal's structure, and relaxing or resizing it with learned potentials", "space_group": "P4/mmm", "cell": {"a": 3.855, "c": 11.599}, "sites": [["Ti", "2g", 0, 0, 0.3342], ["Rh", "1c", 0.5, 0.5, 0], ["Rh", "2e", 0, 0.5, 0.5], ["Rh", "2h", 0.5, 0.5, 0.3363], ["Rh", "4i", 0, 0.5, 0.1753], ["Sn", "1a", 0, 0, 0]]}}, "notes_on_the_results": {"notes": ["The relaxed crystal is itself among the listed phases, one built by analogy with a form of Ti₂Ni₉Sn.", "No lower state came from starting with parallel or opposed spins."]}, "run_times": {"relaxation_and_ground_state": ["The learned potential PET-MAD, first guess at the structure, which DFT may not use (12 atoms): 10 s on 4 vCPUs (Intel Xeon).", "r²SCAN single point, 11 runs (12 atoms): from 10 s (196 k-points, light settings) to 28 s (243 k-points, spin-polarised, light settings) on 4 vCPUs (AMD EPYC), summing to 3.3 min.", "r²SCAN single point, 2 runs (24 atoms, spin-polarised, light settings): 14 s (98 k-points) and 23 s (100 k-points) on 16 vCPUs (AMD EPYC).", "r²SCAN relaxation, 2 runs (12 atoms, 5 steps): 11 s (256 k-points) and 13 s (486 k-points) on 16 vCPUs (AMD EPYC).", "r²SCAN single point with band energies (12 atoms, 256 k-points, bands at 126 k-points): 11 s on 16 vCPUs (AMD EPYC).", "r²SCAN single point with density of states (12 atoms, 128 k-points, 1,024-point k-mesh for the density of states): 25 s on 4 vCPUs (AMD EPYC).", "r²SCAN+SOC single point with density of states (12 atoms, 128 k-points, 1,024-point k-mesh for the density of states): 25 s on 16 vCPUs (AMD EPYC).", "Together these used 41 vCPU-minutes."]}}